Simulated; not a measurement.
{"formula": "Sc3AgAu2", "space_group": "P-3m1", "property": "electric field gradients and quadrupole couplings", "method": {"name": "r²SCAN", "program": "dft", "known_error": "In our tests on 74 crystals, 83 quadrupole couplings of various elements lay typically 10% from the measured ones, and within 25% four times in five, though small ones can be far off."}, "notes": ["Spin–orbit coupling is left out, which can move the gradients at and beside Au. In our tests it moved some heavy elements' by next to nothing, and Bi's in Bi₂Se₃ by over half."], "caution": "Some of these results are doubtful; see the notes after them.", "values": {"sites": null}, "structure": {"cell": {"a": 4.793, "c": 11.773}, "sites": [["Sc", "2c", 0, 0, 0.247], ["Sc", "2d", "1/3", "2/3", 0.0788], ["Sc", "2d", "1/3", "2/3", 0.5808], ["Ag", "2d", "1/3", "2/3", 0.3282], ["Au", "1a", 0, 0, 0], ["Au", "1b", 0, 0, 0.5], ["Au", "2d", "1/3", "2/3", 0.8217]], "relaxed_in": "r²SCAN", "starting_structure": "a calculated one from the Alexandria database"}, "ground_state": {"method": "r²SCAN", "program": "dft", "energy_above_hull_meV_per_atom": 7, "magnetic_order": "none"}, "notes_on_the_results": {"notes": ["The gradients are for atoms at rest. Vzz is the tensor's principal value of largest size, in 10²¹ V/m², and η its asymmetry. C_Q is the size of eQVzz/h, for ¹⁹⁷Au, which has spin 3/2 and Q = +547 mb (Stone, IAEA, INDC(NDS)-0833, 2021). A site's number counts its element's sites in the structure's order. None is given as a value, since a gradient at Au didn't settle.", "At Au1, Vzz = +4.27 along c (towards a neighbouring Sc) and η = 0, so ¹⁹⁷Au has C_Q = 56.5 MHz and its NQR line at 28.3 MHz. A coarser mesh of k-points changes it by 5%.", "The gradient at Au2 didn't settle, since its Vzz of about +0.74 changes by 0.30 on a coarser mesh of k-points.", "At Au3, Vzz = +2.06 along c (towards a neighbouring Sc) and η = 0, so ¹⁹⁷Au has C_Q = 27.2 MHz and its NQR line at 13.6 MHz. A coarser mesh of k-points changes it by 8%.", "By Löwdin's projections, Au1's d orbitals hold 9.59 electrons, and dxy + dx²−y² − (dxz + dyz)/2 − dz² is −0.01, with z along the axis of Vzz; Au3's d orbitals hold 9.59 electrons, and dxy + dx²−y² − (dxz + dyz)/2 − dz² is 0.00, with z along the axis of Vzz. These counts move charge from anions to cations, so they compare only between sites with like neighbours, and to about 0.03 electron. A positive imbalance makes Vzz more positive, but uneven p orbitals, which aren't counted, often outweigh it.", "Vzz at other sites: Sc1 +0.53, Sc2 +0.18, Sc3 −0.62, Ag −0.77.", "At another element's site that isn't called unsure, a coarser mesh of k-points may change the gradient by up to a quarter, or by 0.04 × 10²¹ V/m² where it is small."]}, "run_times": {"this_property": ["r²SCAN single point with electric field gradients, 2 runs (12 atoms, 800 eV cutoff): 14 s (540 k-points) and 52 s (882 k-points) on 16 vCPUs.", "r²SCAN single point (12 atoms, 540 k-points): 6 s on 16 vCPUs (AMD EPYC).", "Together these used 19 vCPU-minutes."]}}